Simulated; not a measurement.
{"formula": "VNi2Rh", "space_group": "Pmmn", "property": "plasma frequency and Fermi velocity", "method": {"name": "r²SCAN", "program": "The DFT code and BoltzTraP2 26.3.1", "known_error": "In our tests on 28 metals, its plasma frequencies missed the measured ones by 13% in the median and were mostly too high, most of all in the magnets Fe and FeSn, at 1.7 and 2.6 times the measured."}, "notes": ["BoltzTraP2 interpolated the bands from 896 irreducible k-points. The sums over the Fermi surface are at 300 K, without spin–orbit coupling. The plasma frequency is Drude's, unscreened. All electrons are taken to have one mean free path λ, which isn't calculated. Correlations that make electrons heavier are left out."], "structure": {"origin_choice": 2, "cell": {"a": 4.104, "b": 5.092, "c": 4.5}, "sites": [["V", "2a", 0.25, 0.25, 0.1685], ["Ni", "4e", 0.25, 0.5004, 0.6565], ["Rh", "2b", 0.25, 0.75, 0.1626]], "relaxed_in": "r²SCAN", "starting_structure": "a calculated one from the Alexandria database"}, "values": {"plasma_frequency_eV": 2.55, "rms_fermi_velocity_1e5_m_per_s": 2.28, "resistivity_times_mean_free_path_1e-16_ohm_m2": 20.2, "lowest_plasma_frequency_eV": 2.35, "highest_plasma_frequency_eV": 2.7, "resistivity_times_mean_free_path_along_best_axis_1e-16_ohm_m2": 17.9, "resistivity_times_mean_free_path_along_worst_axis_1e-16_ohm_m2": 25.1}, "ground_state": {"method": "r²SCAN", "program": "dft", "energy_above_hull_meV_per_atom": 6, "magnetic_order": "none"}, "notes_on_the_results": {"notes": ["The plasma frequency is 2.70 eV along a, 2.59 along b and 2.35 along c, with a root mean square of 2.55. On their own k-mesh, these sums have 0.56 states per eV and atom at the Fermi level.", "The resistivity times λ is 17.9 × 10⁻¹⁶ Ω m² along b, 18.8 along a and 25.1 along c, with a harmonic mean of 20.2."]}, "run_times": {"this_property": ["r²SCAN single point with band energies (8 atoms, 490 k-points, bands at 144 k-points): 22 s on 4 vCPUs (AMD EPYC).", "r²SCAN single point with band energies, 4 runs (8 atoms, 490 k-points): from 9 s (bands at 360 k-points) to 14 s (bands at 320 k-points) on 16 vCPUs (AMD EPYC), summing to 47 s.", "BoltzTraP2, band interpolation and Boltzmann transport, 3 runs (8 atoms, 8 bands): from 5 s (144 irreducible k-points) to 9 s (896 irreducible k-points) on 4 vCPUs, summing to 19 s.", "Together these used 15 vCPU-minutes."]}}